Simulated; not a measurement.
{"formula": "YB6", "space_group": "Pm-3m", "property": "relaxed structure and ground state", "method": {"name": "PBE", "program": "dft", "in_general": "The crystal is relaxed with density functional theory in a plane-wave PAW code, using PBE, a GGA functional, with spin. DFT starts from a learned potential's guess (PET-MAD or PET-OMat) where that lies near the starting structure, and from the starting structure too where the guess goes far. A few collinear magnetic orders are tried wherever a moment survives, and the relaxation keeps the starting symmetry unless such an order lowers it. All this is at 0 K, for perfectly ordered crystals, without zero-point energy, spin–orbit coupling, a Hubbard U or long-range dispersion forces."}, "structure": {"cell": {"a": 4.098}, "sites": [["Y", "1a", 0, 0, 0], ["B", "6f", 0.1989, 0.5, 0.5]], "relaxed_in": "PBE", "starting_structure": "a calculated one from the Materials Project", "before_relaxation": {"space_group": "Pm-3m", "cell": {"a": 4.09}, "sites": [["Y", "1a", 0, 0, 0], ["B", "6f", 0.1989, 0.5, 0.5]]}}, "values": {"volume_Å3_per_atom": 9.83, "density_g_per_cm3": 3.71, "formation_energy_eV_per_atom": -0.405, "band_gap_eV": 0.0, "magnetic_order": "none"}, "notes_on_the_results": {"notes": ["Relaxed YB₆: space group Pm-3m, 7 atoms in the primitive cell, 9.83 Å³ per atom, 3.71 g/cm³", "Neighbours: Y has 24 B at 3.01 Å. B has 5 B (1 at 1.63 and 4 at 1.74 Å) and 4 Y at 3.01 Å.", "Formation energy: −0.405 eV per atom, from hcp Y (space group P6_3/mmc) and α-rhombohedral B (space group R-3m).", "Magnetism: no moments survive from a start with parallel spins.", "Band gap (PBE): none, so it is a metal. The density of states at the Fermi level, averaged over about 0.1 eV, is 0.12 per eV per atom."]}, "run_times": {"this_calculation": ["PBE single point, 4 runs (7 atoms): from 1 s (128 k-points, spin-polarised) to 2 s (500 k-points, spin-polarised, light settings) on 4 vCPUs (AMD EPYC), summing to 6 s.", "PBE relaxation (7 atoms, 9×9×9 k-mesh, 5 steps): 4 s on 4 vCPUs (AMD EPYC).", "PBE single point with band energies (7 atoms, 686 k-points, bands at 140 k-points): 2 s on 4 vCPUs (AMD EPYC).", "Together these used 48 vCPU-seconds."]}}